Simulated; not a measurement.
{"formula": "CH4AgClN2S", "space_group": "Pbca", "property": "spin–orbit splittings at the band edges", "method": {"name": "r²SCAN with spin–orbit coupling", "program": "dft", "known_error": "In our tests on 11 semiconductors with no atom heavier than tellurium, r²SCAN's split-off energies were typically 5% under the measured ones (in Carrier and Wei, arXiv:cond-mat/0403409), while its gaps are usually too narrow, and its spin splittings have had only one test against measurement (Sakano et al., arXiv:1205.3005)."}, "notes": ["The bands, and so the gap, were made self-consistent with spin–orbit coupling, with no atom moved.", "The crystal has an inversion, which with time reversal keeps every level twofold, so no band's spins are split.", "Coordinates of k are in the reciprocal axes of the conventional cell.", "The remaining notes are on the crystal's structure and ground state.", "r²SCAN+rVV10 puts Cu's and Ag's filled d levels too high, so such a compound's gap is typically 0.6 to 1.1 eV too narrow, and can close."], "values": {"r²SCAN_gap_without_the_coupling_eV": 3.13, "r²SCAN_gap_with_the_coupling_eV": 3.08, "valence_top_at": "near k = (0, 0.5, 0.17)", "conduction_bottom_at": "Γ", "valence_spin_splitting_meV": 0, "valence_spin_splitting_coefficient_α_eV_Å": 0, "conduction_spin_splitting_meV": 0, "conduction_spin_splitting_coefficient_α_eV_Å": 0}, "structure": {"cell": {"a": 6.839, "b": 16.751, "c": 8.497}, "sites": [["Ag", "8c", 0.157, 0.2092, 0.1728], ["C", "8c", 0.1635, 0.6162, 0.8341], ["N", "8c", 0.1521, 0.5983, 0.6821], ["N", "8c", 0.15, 0.5582, 0.9386], ["H", "8c", 0.1027, 0.5432, 0.6495], ["H", "8c", 0.1494, 0.5007, 0.9011], ["H", "8c", 0.1471, 0.642, 0.6007], ["H", "8c", 0.1571, 0.57, 0.0558], ["S", "8c", 0.1941, 0.7141, 0.8953], ["Cl", "8c", 0.0514, 0.581, 0.3124]], "relaxed_in": "r²SCAN+rVV10", "starting_structure": "a measured one from the Crystallography Open Database"}, "ground_state": {"method": "r²SCAN+rVV10", "program": "dft", "energy_above_hull_meV_per_atom": 77, "magnetic_order": "none"}, "notes_on_the_results": {"notes": ["Without the coupling, neither edge is a threefold level that lies clear of the other bands, so no split-off energy is given."]}, "run_times": {"this_property": ["r²SCAN single point (80 atoms, 12 k-points): 46 s on 4 vCPUs (Intel Xeon Platinum 8259CL).", "r²SCAN single point (80 atoms, 48 k-points): 30 s on 16 vCPUs (Intel Xeon).", "r²SCAN single point with band energies (80 atoms, 12 k-points, bands at 40 k-points): 4 s on one H100 GPU.", "r²SCAN single point with band energies (80 atoms, 12 k-points, bands at 25 k-points): 22 s on 16 vCPUs (Intel Xeon).", "r²SCAN single point with band energies (80 atoms, 12 k-points, bands at 15 k-points): 60 s on 4 vCPUs (Intel Xeon 6975P-C).", "r²SCAN+SOC single point with band energies (80 atoms, 12 k-points, with a search for the band edges over many further k-points): 84 s on 16 vCPUs (Intel Xeon).", "Together these used 43 vCPU-minutes and 4 s of an H100."]}}